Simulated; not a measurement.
{"formula": "Ga3AlN4", "space_group": "Cm", "property": "barrier to an ion's migration", "of": {"ion": "N", "charge": -3, "mechanism": "vacancy", "path": "the easiest that leads in all three directions"}, "method": {"name": "r²SCAN in a supercell, on paths from nudged elastic bands in the learned potential PET-MAD", "program": "The DFT code, with UPET 0.3.1 and ASE 3.30 for the paths"}, "notes": ["The barrier is the least energy, above the lowest form of one isolated vacancy, at which the hops that were found join into one network in three directions. The energy to make the vacancy, its binding to other defects, and zero-point motion are left out.", "The supercell has 72 atoms and repeats every 9.5 Å, with the crystal's lattice held. The vacancy is made by removing N³⁻, against a uniform background charge, so no polaron goes with it. A real vacancy may take a lower charge than that.", "The potential's own values come from structures that the learned potential PET-MAD relaxed and DFT didn't. The potential was trained on r²SCAN, and has no notion of charge.", "An element's sites are numbered in the order in which the structure lists them.", "Fixed settings of the search for hops, unless a run says otherwise: BFGS relaxes the defect's forms to 0.015 eV/Å or for 150 steps, whichever comes first. A band starts with 5 to 9 images between its ends, and has springs of 1 eV/Å² and the improved tangent. FIRE moves it to 0.3 eV/Å or for 25 steps, and then, with its top image climbing and looser limits for the others, to 0.04 eV/Å or for 80 steps. A band that passes a resting place is split there. A top image that hasn't settled is then moved on its own, by BFGS. A hop is given up if its ends relax to other places, if over 0.12 eV/Å is left on its top image, or if an atom jumps over 2.2 Å between images. In a larger cell BFGS relaxes each form and saddle to 0.01 eV/Å or for 110 steps, with a saddle kept from moving along its band. Any band still running 120 minutes into the search is stopped, and so is any relaxation at 180 minutes.", "Fixed settings of DFT's correction of a hop: it takes up to 10 quasi-Newton steps, which start from the potential's force constants and move no atom over 0.2 Å. They end once the next is predicted to change the energy by under 0.02 eV, or 0.06 after the last that is allowed, and that change is added. A saddle whose first forces reach 0.15 eV/Å (rms) is also tested by a step off it, if any step is left.", "The remaining notes are on the crystal's structure and ground state.", "The gap in r²SCAN is typically 20 to 30% too narrow, by our tests."], "caution": "Some of these results are doubtful; see the notes after them.", "structure": {"cell": {"a": 11.647, "b": 3.164, "c": 5.477, "beta": 118.05}, "sites": [["Ga", "2a", 0, 0, 0], ["Ga", "2a", 0.2487, 0, 0.5817], ["Ga", "2a", 0.498, 0, 0.4964], ["Al", "2a", 0.7482, 0, 0.0808], ["N", "2a", 0.1908, 0, 0.1837], ["N", "2a", 0.4379, 0, 0.7712], ["N", "2a", 0.6879, 0, 0.6937], ["N", "2a", 0.9332, 0, 0.2651]], "relaxed_in": "r²SCAN", "starting_structure": "an ordered model of a disordered alloy, made by putting other elements into a structure from the Materials Project or the Crystallography Open Database and relaxing it with the learned potential PET-OMat"}, "values": {"barrier_in_all_three_directions_eV": 3.41, "hops_calculated_in_DFT": [{"between": "N2 and N4", "length_Å": 3.16, "direction": "along ⟨011⟩", "saddle_above_the_lowest_form_eV": 2.69}, {"between": "N2 and N4", "length_Å": 3.17, "direction": "along ⟨011⟩", "saddle_above_the_lowest_form_eV": 2.71}, {"between": "N2 and N3", "length_Å": 3.13, "direction": "in the ac plane", "saddle_above_the_lowest_form_eV": 3.01}, {"between": "N2 and N1", "length_Å": 3.17, "saddle_above_the_lowest_form_eV": 3.24}, {"between": "N3 and N1", "length_Å": 3.1, "direction": "along ⟨011⟩", "saddle_above_the_lowest_form_eV": 3.29}, {"between": "N3 and N1", "length_Å": 3.22, "direction": "along ⟨011⟩", "saddle_above_the_lowest_form_eV": 3.38}, {"between": "N2 and N3", "length_Å": 3.16, "saddle_above_the_lowest_form_eV": 3.41}, {"between": "N4 and N3", "length_Å": 3.09, "direction": "in the ac plane", "saddle_above_the_lowest_form_eV": 3.51}, {"between": "N4 and N1", "length_Å": 3.08, "saddle_above_the_lowest_form_eV": 3.7}, {"between": "N2 and N1", "length_Å": 3.15, "direction": "in the ac plane", "saddle_above_the_lowest_form_eV": 3.78}, {"between": "N4 and N1", "length_Å": 3.23, "direction": "in the ac plane", "saddle_above_the_lowest_form_eV": 4.1}], "energy_above_the_lowest_form_eV": {"N2": 0.0, "N4": 0.33, "N3": 0.47, "N1": 0.94}, "neighbours_of_the_moving_ion": {"at_the_limiting_saddle": "2 Ga at 1.78 to 1.88 Å and 1 Al at 2.32 Å", "nearest_other_atom_there": "N at 2.57 Å", "nearest_Ga_there_had_they_not_moved": "1.48 to 1.79 Å", "nearest_Ga_when_it_is_on_its_lattice_site": "3 at 1.95 Å"}, "by_the_learned_potential_alone": {"barrier_in_all_three_directions_without_size_correction_eV": 5.13, "energies_along_the_limiting_hop_without_size_correction_eV": [0.0, 0.15, 1.58, 3.74, 5.13, 2.84, 0.58], "limiting_hop_bows_by_Å": 0.4}}, "ground_state": {"method": "r²SCAN", "program": "dft", "energy_above_hull_meV_per_atom": 4, "magnetic_order": "none"}, "notes_on_the_results": {"notes": ["As the potential relaxes it in this supercell, without DFT, the vacancy is lowest at N2. It is 0.55 eV higher at N4, 0.58 eV higher at N3 and 1.20 eV higher at N1.", "The barrier isn't corrected for the strain between the defect and its periodic copies, which is often worth 0.1 eV. The potential's correction, from a cell of 288 atoms (14.0 Å), wasn't applied, since the potential is too far from r²SCAN here. By a sum over point charges, the charge's interaction with its copies makes the barrier too high by about 1.4 eV divided by the static permittivity, which wasn't calculated.", "On the potential's vacancy and saddle, r²SCAN found forces of 0.65 eV/Å (rms). Relaxing them in r²SCAN moved atoms by up to 0.60 Å. That took 4 steps for the vacancy and 7 steps for the saddle.", "The easiest path, which crosses the crystal along b, takes 2.69 eV, by a calculation that rests partly on structures which only the potential relaxed.", "The saddle that limits the potential's easiest path in the larger cell lies there at 4.04 eV, against 4.37 eV in the supercell, so the cell's size may matter more than usual. The potential's own barrier is rough, as any over 3 eV is, since a potential learns few cells that are so squeezed.", "In the supercell the potential has 4.37 eV for the saddle that limits its own easiest path, and on the same structures, with no atom moved, a second potential, PET-OMat, has 3.70 eV.", "The search follows a limited number of forms and hops, and can miss a lower path. Of 24 candidate hops, 17 were followed to a saddle."]}, "run_times": {"this_property": ["The learned potential PET-MAD, relaxations and nudged elastic bands for a vacancy's hops (71 atoms, at least 17 paths, minima and saddles relaxed again with 287 atoms): 17 min on 16 vCPUs (AMD EPYC).", "The learned potential PET-MAD, finite-difference Hessian to precondition DFT's steps, 15 runs (71 atoms): 38 to 76 s each on 4 vCPUs, summing to 12 min.", "r²SCAN single point, 126 runs (71 atoms, 1 k-point, charged cell): 11 to 27 s each on 4 vCPUs (AMD EPYC), summing to 35 min.", "Together these used 7.7 vCPU-hours."]}}